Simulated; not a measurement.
{"formula": "Ba3AlN3", "space_group": "P6_3/m", "property": "orbital make-up of the electronic states", "method": {"name": "r²SCAN, with Löwdin's projections of the states", "program": "our DFT code", "known_error": "In our tests on 61 crystals, our DFT code and VASP agreed within 0.05 eV on a centre and 1 point on a share nine times in ten, but another choice of orbitals often changes a share by 10 to 60% of itself, and typically moves a centre by 0.1 eV, or by 0.3 for an early metal's d and 0.7 for a metal's p."}, "notes": ["Our DFT code projects the states on free atoms' orbitals, made orthogonal by Löwdin's method, and our own script averages over energy, so counts and shares are approximate.", "A shell's centre is the mean energy of the middle 80% of its filled states, over all its element's atoms, and its marks are the means around their 10% and 90% points. Its count includes its share of the bonds, so a formally empty shell has one too.", "What a shell has below the lowest energy that is counted, as in the 2s bands of N, O and F, is left out, so its count can be short.", "Energies are from the valence-band top, and states are counted down to −12 eV, or −17 for Ba 5p. A shell may have gaps between its marks, so its centre is a mean and needn't be a level. Weight in a distant band can pull a mark far out, and the centre too.", "The shares of the highest filled and the lowest empty state are means over any states that are degenerate with them. Those within 0.3 eV can differ, since a flatter band nearby can outweigh that state.", "The empty d shell of Ba is projected on for the shares, and not for the counts.", "The d shell of Ba is wide enough to take in part of the neighbours' states, so its weight in the filled states can be too high.", "These states are calculated without spin–orbit coupling, which would split Ba 5p."], "caution": "Some of these results are doubtful; see the notes after them.", "structure": {"cell": {"a": 8.16, "c": 5.632}, "sites": [["Ba", "6h", 0.3623, 0.0647, 0.25], ["Al", "2c", "1/3", "2/3", 0.25], ["N", "6h", 0.1211, 0.6915, 0.25]], "relaxed_in": "r²SCAN", "starting_structure": "a calculated one from the Materials Project"}, "values": {"filled_shells": {"Ba 5p": {"electrons_per_atom": 5.9, "centre_eV": -12.23, "lower_mark_eV": -13.6, "upper_mark_eV": -11.1}, "Al 3p": {"electrons_per_atom": 1.2, "centre_eV": -2.14, "lower_mark_eV": -8.1, "upper_mark_eV": -1.4}, "N 2p": {"electrons_per_atom": 4.6, "centre_eV": -1.11, "lower_mark_eV": -2.7, "upper_mark_eV": -0.4}}, "shares_within_0.3_eV_of_the_valence_band_top_percent": {"N 2p": 84, "Ba 5d": 8, "the rest": 8}, "shares_within_0.3_eV_of_the_conduction_band_bottom_percent": {"Ba 5d": 34, "N 2p": 8, "the rest": 58}, "shares_of_the_highest_filled_state_percent": {"N 2p": 83, "Ba 5d": 9, "the rest": 7}, "shares_of_the_lowest_empty_state_percent": {"Ba 5d": 33, "the rest": 67}}, "ground_state": {"method": "r²SCAN", "program": "our DFT code", "energy_above_hull_meV_per_atom": 79, "magnetic_order": "none"}, "notes_on_the_results": {"notes": ["The highest energy at which Ba 5p holds most of the states is −10.89 eV, and the next band begins 7.30 eV above that.", "The rest of the states lies in shells that aren't named, such as most elements' outer s, or in no orbital, as between the atoms. At the conduction-band bottom it is so large that the named shells are a poor description. Most metals' empty p shells aren't projected on, so their neighbours' counts and shares take in part of that weight.", "The remaining notes are on the crystal's structure and ground state.", "Another structure of this formula, one built by analogy with a form of Ca₃AlN₃, in space group P2_1/c, lies 22 meV per atom below the crystal.", "At its size, the gap in r²SCAN is typically 20 to 40% too narrow, by our tests, and can be under half the real one."]}, "run_times": {"this_property": ["Our DFT code, r²SCAN single point with density of states, 2 runs (14 atoms, 80 k-points, 640-point k-mesh for the density of states): 15 s each on 16 vCPUs (AMD EPYC).", "Of these, the runs added for the analysis of the shells (methods run: r²SCAN) used 4.0 vCPU-minutes.", "Of these, the runs added for the analysis of the band edges (methods run: r²SCAN) used 4.0 vCPU-minutes.", "A calculation may also rest on runs that weren't added for it."]}}